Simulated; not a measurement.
{"formula": "Rb2Pu2HfSe6", "space_group": "C2/m", "property": "relaxed structure and formation energy", "method": {"name": "r²SCAN+rVV10", "program": "dft", "known_error": "On compounds of Pa to Cm in our tests, with or without rVV10, it missed over 50 measured formation enthalpies by 0.07 to 0.08 eV per atom and 147 volumes by 2.2% on average."}, "notes": ["A learned potential took the relaxation's first steps, and DFT finished it. No distortion of lower symmetry was looked for, except any that an order of spins or orbitals brings, so the crystal may be unstable against one.", "The values with spin–orbit coupling rest on a further run, with no atom moved and the spins started along c. All the others leave it out. With Pa to Cm we haven't tested the coupling's effect on the formation energy against measurement, and it can differ much between functionals and between programs.", "The hull is built from a list of measured and predicted phases of these elements, in the same method. Most of those were relaxed by a learned potential and then loosely by DFT, which in a few left the potential's cell as it was.", "In our tests the cohesive energies of 22 transition metals missed by 0.4 eV per atom on average, and a compound carries its elements' errors in proportion.", "In our tests the cohesive energies of Th to Cm missed by up to 1 eV per atom.", "The density takes Pu's mass number as 244.", "A label such as Se1 counts that element's sites, in the structure's order.", "Our list of phases has no other structure of this formula, so none was compared.", "A partly filled 5f shell has several states in r²SCAN, and a calculation can end in one that is up to 0.1 eV per atom above the lowest, with another gap and another ranking of the magnetic orders.", "The moments on plutonium are the spins alone, without the orbital moment, which opposes the spin and is usually as large or larger. The real moments on plutonium, and their order, may be quite different, or they may vanish. With five 5f electrons plutonium's real moment is about 1 μB at most, and with six it is zero, so a larger spin here doesn't mean a larger real moment.", "Plutonium has no stable isotope, so this crystal is radioactive.", "r²SCAN+rVV10 can choose the wrong magnetic order, or give one to a crystal that really has none."], "caution": "Some of these results are doubtful; see the notes after them.", "values": {"formation_energy_eV_per_atom": -1.737, "energy_above_hull_meV_per_atom": 9, "cohesive_energy_eV_per_atom": 4.64, "band_gap_eV": 0.56, "gap_is_direct": false, "least_direct_gap_eV": 0.58, "density_g_per_cm3": 6.14, "volume_Å3_per_atom": 32.26, "magnetic_order": "ferromagnetic", "kind_of_order_is_decided_in_this_method": false, "net_moment_μB_per_formula_unit": 10.0, "formation_energy_with_spin_orbit_eV_per_atom": -1.721, "band_gap_with_spin_orbit_eV": 0.55, "dimensions_of_bonding": 3, "is_polar": false, "nearest_neighbours_Å": {"Hf–Se": 2.7, "Pu–Se": 2.91, "Rb–Se": 3.4}, "neighbours": {"Rb": "6 Se (2 at 3.40, 2 at 3.42 and 2 at 3.47 Å)", "Pu": "6 Se (4 at 2.91 and 2 at 2.93 Å) [PuSe₆ octahedron, angles 81 to 95°]", "Hf": "6 Se at 2.70 Å [HfSe₆ octahedron]", "Se1": "1 Hf at 2.70 Å, 2 Pu at 2.91 Å and 2 Rb at 3.40 Å", "Se2": "1 Hf at 2.70 Å, 2 Pu at 2.91 and 2.93 Å and 2 Rb at 3.42 and 3.47 Å"}, "lowest_mixture_of_other_formulas": [{"formula": "RbPuSe2", "space_group": "R-3m", "share_of_atoms": 0.727, "formation_energy_eV_per_atom": -1.82, "structure_is_by_analogy": true}, {"formula": "HfSe2", "space_group": "P-3m1", "share_of_atoms": 0.273, "formation_energy_eV_per_atom": -1.545, "structure_is_from": "the Materials Project"}], "energy_above_that_mixture_meV_per_atom": 9}, "structure": {"cell": {"a": 7.228, "b": 12.284, "c": 8.369, "beta": 107.25}, "sites": [["Rb", "4g", 0, 0.1726, 0], ["Pu", "4h", 0, 0.3332, 0.5], ["Hf", "2c", 0, 0, 0.5], ["Se", "4i", 0.2419, 0, 0.3087], ["Se", "8j", 0.223, 0.1546, 0.6933]], "relaxed_in": "r²SCAN+rVV10", "before_relaxation": {"source": "a calculated one from the Alexandria database", "space_group": "C2/m", "cell": {"a": 7.175, "b": 12.317, "c": 8.524, "beta": 106.71}, "sites": [["Rb", "4g", 0, 0.1703, 0], ["Pu", "4h", 0, 0.3333, 0.5], ["Hf", "2c", 0, 0, 0.5], ["Se", "4i", 0.2476, 0, 0.3115], ["Se", "8j", 0.2225, 0.1564, 0.6895]]}}, "notes_on_the_results": {"notes": ["Through its 6 Se, Pu shares edges with 3 Pu and 3 Hf. Through its 6 Se, Hf shares edges with 6 Pu. That count leaves out Rb.", "The formation energy is relative to bcc Rb, distorted δ-Pu (not its usual form, antiferromagnetic in r²SCAN+rVV10, unlike the real metal), hcp Hf and trigonal Se.", "The magnetic order is undecided, since the lowest states are too close to rank with confidence.", "The band gap is indirect, from Γ to the zone-boundary point k = (0, 1, 0). Both edges of the gap belong to the majority spin. The least direct gap within one spin lies at Γ. r²SCAN puts the filled 5f levels of plutonium too high and the empty ones too low, so the real gap may be much wider than r²SCAN's. Here k is in the reciprocal axes of the conventional cell.", "Spin–orbit coupling changes the gap by at most a third, and on average narrows the direct gaps by under a third of the least one, so the bands are taken not to be inverted by it."]}, "run_times": {"relaxation_and_ground_state": ["The learned potential PET-OMat, first guess at the structure, which DFT may not use (11 atoms): 9 s on 4 vCPUs (AMD EPYC).", "r²SCAN+rVV10 single point, 6 runs (11 atoms, spin-polarised): from 76 s (42 k-points, light settings) to 2.8 min (24 k-points) on 4 vCPUs (Intel Xeon), summing to 12 min.", "r²SCAN+rVV10 single point, 14 runs (spin-polarised): from 15 s to 4.8 min (both of those: 22 atoms, 18 k-points, light settings) on 16 vCPUs, summing to 23 min.", "r²SCAN+rVV10 single point (44 atoms, 36 k-points, spin-polarised): 59 min on 32 vCPUs (Intel Xeon).", "r²SCAN+rVV10 relaxation (11 atoms, 48 k-points, spin-polarised, 7 steps): 3.4 min on 16 vCPUs (Intel Xeon).", "r²SCAN+rVV10 single point, with its SCF unconverged (44 atoms, 36 k-points, spin-polarised): 21 min on 16 vCPUs (Intel Xeon).", "r²SCAN+rVV10 single point with band energies, 3 runs (11 atoms, spin-polarised): from 22 s (32 k-points, bands at 13 k-points) to 59 s (144 k-points, bands at 10 k-points) on 16 vCPUs, summing to 2.3 min.", "r²SCAN+rVV10+SOC single point with band energies, 2 runs (11 atoms, 32 k-points): 4.5 min (bands at 13 k-points) and 11 min (with a search for the band edges over many further k-points) on 16 vCPUs (Intel Xeon).", "Together these used 49 vCPU-hours."]}}